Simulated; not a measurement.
{"formula": "MoO2Cl2·H2O", "space_group": "Pmn2_1", "property": "effective masses", "method": {"name": "r²SCAN+rVV10 without spin–orbit coupling or phonons, as the bare bands' conductivity masses, averaged over each edge's carriers at 300 K", "program": "The DFT code and BoltzTraP2 26.3.1"}, "notes": ["A carrier's mass is the harmonic mean over directions.", "The distance to the next band is the least at one k-point, among the states within 0.1 eV of the edge.", "Values are capped at 50 mₑ. A heavier mass is only rough, and the interpolation's noise can make it far too light.", "Coordinates of k are in the reciprocal axes of the conventional cell.", "The remaining notes are on the crystal's structure and ground state.", "The gap in r²SCAN+rVV10 is typically 20 to 30% too narrow, by our tests."], "caution": "Some of these results are doubtful; see the notes after them.", "structure": {"cell": {"a": 9.088, "b": 3.864, "c": 6.831}, "sites": [["Mo", "2a", 0, 0.1929, 0], ["O", "2a", 0, 0.2403, 0.2435], ["O", "2a", 0, 0.2476, 0.6676], ["O", "2a", 0, 0.7458, 0.9695], ["H", "4b", 0.0858, 0.3271, 0.5963], ["Cl", "4b", 0.2504, 0.2696, 0.9376]], "relaxed_in": "r²SCAN+rVV10", "starting_structure": "a calculated one from the Materials Project"}, "values": {"electron_mass_mₑ": 3.5, "electron_masses_by_direction_mₑ": {"along b": 1.2, "along a": 30, "along c": "over 50"}, "electron_density_of_states_mass_mₑ": 12, "effective_density_of_conduction_states_at_300_K_per_cm3": 1e+21, "conduction_bottom_at": "Γ", "distance_to_the_next_conduction_band_eV": 0.0, "hole_mass_mₑ": 4.1, "hole_masses_by_direction_mₑ": {"along c": 3.4, "along a": 3.5, "along b": 6.3}, "hole_density_of_states_mass_mₑ": 8.0, "effective_density_of_valence_states_at_300_K_per_cm3": 5.7e+20, "valence_top_at": "zone-boundary point k = (0.5, 0.5, 0.5)", "distance_to_the_next_valence_band_eV": 0.0}, "ground_state": {"method": "r²SCAN+rVV10", "program": "dft", "energy_above_hull_meV_per_atom": 0, "magnetic_order": "none"}, "notes_on_the_results": {"notes": ["Electrons, whose edge lies at Γ: 1.24 mₑ along b, 30.0 along a and 110 along c, with a harmonic mean of 3.53. Their density-of-states mass, with all bands and valleys, is 11.7 mₑ. At the edge's own wavevector, the next band lies 0.06 eV higher. Among the states within 0.1 eV of the edge, that vertical distance falls to zero.", "Two bands meet at the valence top."], "on_the_method": {"known_error": "We have no test on bands as narrow as its electrons' and holes', whose masses depend strongly on the functional, and whose real carriers often hop as small polarons."}}, "run_times": {"this_property": ["r²SCAN+rVV10 single point with band energies, 5 runs (16 atoms, 40 k-points): from 10 s (bands at 50 k-points) to 22 s (bands at 320 k-points) on 16 vCPUs (AMD EPYC), summing to 83 s.", "r²SCAN+rVV10 single point with band energies (16 atoms, 40 k-points, bands at 1 k-point): 12 s on 4 vCPUs (AMD EPYC).", "BoltzTraP2, band interpolation and Boltzmann transport (16 atoms, 10 bands, 550 irreducible k-points): 6 s on 4 vCPUs (AMD EPYC).", "Together these used 23 vCPU-minutes."]}}